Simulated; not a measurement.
{"formula": "Ca2CuRuO6", "space_group": "C2", "property": "effective masses", "method": {"name": "r²SCAN without spin–orbit coupling or phonons, as the bare bands' conductivity masses, averaged over each edge's carriers at 300 K", "program": "The DFT code and BoltzTraP2 26.3.1", "known_error": "Our tests don't cover masses that fail their checks, or that are from a gap under 0.1 eV."}, "notes": ["Carrier masses, by BoltzTraP2 on the DFT code's bands in r²SCAN without spin–orbit coupling, whose gap is 0.09 eV. They are averaged over the carriers in all of a band edge's valleys at 300 K, with one relaxation time. Below, k is in the reciprocal axes of the conventional cell. The figures in these notes are only a guide, and aren't given as values.", "The remaining notes are on the crystal's structure and ground state.", "r²SCAN binds monovalent Cu in oxides too weakly against divalent Cu and the metal, by about 0.1 eV for each Cu atom in our test against measurement. So it makes Cu₂O unstable against CuO and Cu, though the real one is stable.", "r²SCAN can choose the wrong magnetic order, or give one to a crystal that really has none."], "caution": "Some of these results are doubtful; see the notes after them.", "values": {"electron_mass_mₑ": null, "hole_mass_mₑ": null}, "structure": {"cell": {"a": 9.307, "b": 5.393, "c": 5.46, "beta": 125.55}, "sites": [["Ca", "4c", 0.25, 0, 0.2641], ["Cu", "2a", 0, 0.4945, 0], ["Ru", "2b", 0, 0.9926, 0.5], ["O", "4c", 0.0534, 0.2416, 0.3121], ["O", "4c", 0.0562, 0.7455, 0.3069], ["O", "4c", 0.2449, 0.9741, 0.8411]], "relaxed_in": "r²SCAN", "starting_structure": "a calculated one from the Alexandria database"}, "ground_state": {"method": "r²SCAN", "program": "dft", "energy_above_hull_meV_per_atom": 58, "magnetic_order": "ferrimagnetic"}, "notes_on_the_results": {"notes": ["Electrons, whose edge lies at Γ: 0.92 mₑ at 15° from c, 1.94 along b and 3.86 at 15° from the normal to the bc plane, with a harmonic mean of 1.61. Their density-of-states mass, that of one band with both spins which would hold as many carriers as all their valleys do, is 1.27 mₑ. At the edge's own wavevector, the next band of its spin lies 0.26 eV higher. Among the states within 0.1 eV of the edge, that vertical distance falls to about 0.19 eV. The other spin's edge lies about 0.78 eV higher.", "Holes, whose edge lies at a point near k = (0.52, 0, −0.67): 1.47 mₑ along b, 2.02 at 7° from c and 6.38 at 7° from the normal to the bc plane, with a harmonic mean of 2.25. Their density-of-states mass, that of one band with both spins which would hold as many carriers as all their valleys do, is 3.83 mₑ. At the edge's own wavevector, the next band of its spin lies 0.53 eV lower. Among the states within 0.1 eV of the edge, that vertical distance falls to about 0.12 eV. The other spin's edge lies about 0.31 eV lower.", "With a gap under 0.1 eV the masses are unsure, since a slight error in the levels could close it, or change a light mass greatly.", "The remaining notes are on the crystal's structure and ground state.", "Without a U, the gap in r²SCAN of a compound with moments on an open d shell can be several times too narrow.", "The ground state leaves out spin–orbit coupling, which is strong on Ru, and can change or remove the moments, and with them the order and any gap."]}, "run_times": {"this_property": ["r²SCAN single point with band energies, 6 runs (10 atoms, 7×7×7 k-mesh, spin-polarised): from 17 s (bands at 1 k-point) to 36 s (bands at 320 k-points) on 16 vCPUs (AMD EPYC), summing to 2.8 min.", "BoltzTraP2, band interpolation and Boltzmann transport (10 atoms, 6 bands, 671 irreducible k-points): 11 s on 4 vCPUs (AMD EPYC).", "Together these used 45 vCPU-minutes."]}}